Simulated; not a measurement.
{"formula": "Ti5W", "space_group": "P-62m", "property": "relaxed structure and formation energy", "method": {"name": "r²SCAN", "program": "dft", "known_error": "On alloys and other crystals with few anions or none in our tests, it missed measured formation enthalpies by 0.05 eV per atom and volumes by 1.5% on average. Its competing phases and elements may have used any of our builds. Put on one zero, their energies agreed within 0.13 meV per atom in nine of ten, but about one magnetic run in fifty ended in another state."}, "notes": ["A learned potential took the relaxation's first steps, and DFT finished it. No distortion of lower symmetry was looked for, except any that an order of spins or orbitals brings, so the crystal may be unstable against one.", "The values with spin–orbit coupling rest on a further run, with no atom moved and the spins started along c. All the others leave it out.", "The hull is built from a list of measured and predicted phases of these elements, in the same method. Most of those were relaxed by a learned potential and then loosely by DFT, which in a few left the potential's cell as it was.", "In our tests the cohesive energies of 22 transition metals missed by 0.4 eV per atom on average, and a compound carries its elements' errors in proportion.", "The states at the Fermi level are averaged over about 0.1 eV.", "A label such as Ti1 counts that element's sites, in the structure's order.", "The formation energy is relative to ω-Ti (lower in r²SCAN than its usual form) and bcc W."], "caution": "Some of these results are doubtful; see the notes after them.", "structure": {"cell": {"a": 5.005, "c": 4.694}, "sites": [["Ti", "2c", "1/3", "2/3", 0], ["Ti", "3g", 0.3194, 0, 0.5], ["W", "1a", 0, 0, 0]], "relaxed_in": "r²SCAN", "before_relaxation": {"source": "a calculated one from the Open Quantum Materials Database", "space_group": "P-62m", "cell": {"a": 4.984, "c": 4.693}, "sites": [["Ti", "2c", "1/3", "2/3", 0], ["Ti", "3g", 0.3232, 0, 0.5], ["W", "1a", 0, 0, 0]]}}, "values": {"formation_energy_eV_per_atom": 0.131, "energy_above_hull_meV_per_atom": 148, "cohesive_energy_eV_per_atom": 5.1, "band_gap_eV": 0.0, "states_at_fermi_level_per_eV_per_atom": 1.37, "unenhanced_sommerfeld_coefficient_mJ_per_K2_per_mol_of_atoms": 3.23, "density_g_per_cm3": 6.9, "volume_Å3_per_atom": 16.97, "magnetic_order": "ferromagnetic", "kind_of_order_is_decided_in_this_method": true, "net_moment_μB_per_formula_unit": 0.94, "formation_energy_with_spin_orbit_eV_per_atom": 0.135, "band_gap_with_spin_orbit_eV": 0.0, "states_at_fermi_level_with_spin_orbit_per_eV_per_atom": 1.38, "dimensions_of_bonding": 3, "is_polar": false, "nearest_neighbours_Å": {"Ti–Ti": 2.77, "Ti–W": 2.84}, "neighbours": {"Ti1": "3 W at 2.89 Å and 9 Ti (3 at 2.89 and 6 at 2.90 Å) [anticuboctahedron]", "Ti2": "10 Ti (2 at 2.77, 4 at 2.90 and 4 at 2.95 Å) and 2 W at 2.84 Å [anticuboctahedron]", "W": "12 Ti (6 at 2.84 and 6 at 2.89 Å) [anticuboctahedron]"}, "lowest_mixture_of_other_formulas": [{"formula": "Ti", "share_of_atoms": 0.792}, {"formula": "TiW4", "space_group": "R-3m", "share_of_atoms": 0.208, "formation_energy_eV_per_atom": -0.085, "structure_is_from": "our own calculations"}], "energy_above_that_mixture_meV_per_atom": 148}, "notes_on_the_results": {"notes": ["Another structure of this formula, one from Alexandria in space group Cmmm, lies 73 meV per atom below the crystal. That structure has a formation energy of 0.058 eV per atom and 17.0 Å³ per atom, and is listed with 6 atoms in its primitive cell. On its own mesh of k-points, that structure's gap is zero in r²SCAN.", "DFT often gives a metal weak moments that the real one lacks, so this one's may not be real."]}, "run_times": {"relaxation_and_ground_state": ["The learned potential PET-MAD, first guess at the structure, which DFT may not use (6 atoms): 10 s on 4 vCPUs (AMD EPYC).", "r²SCAN single point, 6 runs (6 atoms): from 7 s (392 k-points, light settings) to 37 s (1,100 k-points, spin-polarised) on 4 vCPUs (Intel Xeon), summing to 1.8 min.", "r²SCAN relaxation, 2 runs (6 atoms): 14 s (1,100 k-points, 6 steps) and 17 s (8×8×8 k-mesh, spin-polarised, 5 steps) on 16 vCPUs (Intel Xeon).", "r²SCAN single point, 7 runs (spin-polarised, light settings): from 53 s (12 atoms, 196 k-points) to 5.6 min (12 atoms, 192 k-points) on 4 vCPUs (Intel Xeon), summing to 18 min.", "r²SCAN single point with band energies (6 atoms, 1,100 k-points, bands at 188 k-points, spin-polarised): 8 s on 16 vCPUs (AMD EPYC).", "r²SCAN single point with density of states (6 atoms, 6×6×6 k-mesh, 12×12×12 k-mesh for the density of states, spin-polarised): 23 s on 4 vCPUs (Intel Xeon).", "r²SCAN+SOC single point with density of states (6 atoms, 6×6×6 k-mesh, 12×12×12 k-mesh for the density of states): 34 s on 16 vCPUs (Intel Xeon).", "Together these used 1.7 vCPU-hours."]}}